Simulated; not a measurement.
{"formula": "Ti3RuO8", "space_group": "Immm", "property": "shifts of the vibrations at Γ with pressure", "method": {"name": "harmonic modes at Γ, from force constants by displacements in r²SCAN, in cells with 2% less and more volume, with the shape and atoms relaxed, in the same magnetic order", "program": "The DFT code, with our own scripts for the modes and their slopes", "known_error": "In our only test on a metal, Sb, the slope was nearly twice the measured one, while in 14 insulators without moments, half of 62 measured slopes, all under 10 cm⁻¹ per GPa, were met within 0.4."}, "notes": ["A Grüneisen parameter is −d ln ν/d ln V, and a slope is that times the frequency over the bulk modulus, both at zero pressure and 0 K.", "A line whose frequency is imaginary or zero is given no shift.", "In our tests, two codes' Grüneisen parameters differed by up to 0.15 for lines above 170 cm⁻¹, and mostly by up to 0.4 for those from 90 to 150, and none under 90 was compared. For a line near 90 cm⁻¹ that pressure softens fast, they were −5.9 and −4.4.", "A negative frequency is an imaginary one.", "The k-points can move a metal's low modes far: in our tests a denser mesh raised one by half in one metal, and made a large imaginary one real in another.", "Wavevectors q are in the reciprocal axes of the conventional cell.", "The remaining notes are on the crystal's structure and ground state.", "Without a U, r²SCAN can turn an insulating oxide or halide with moments into a metal.", "r²SCAN can give a metal moments that are too large, or that the real one lacks, and can choose the wrong order."], "caution": "Some of these results are doubtful; see the notes after them.", "structure": {"cell": {"a": 5.95, "b": 6.478, "c": 6.536}, "sites": [["Ti", "2a", 0, 0, 0], ["Ti", "4f", 0.2461, 0.5, 0], ["Ru", "2b", 0, 0.5, 0.5], ["O", "4g", 0, 0.3064, 0], ["O", "4h", 0, 0.1983, 0.5], ["O", "8m", 0.2426, 0, 0.1994]], "relaxed_in": "r²SCAN", "starting_structure": "an ordered model of a disordered alloy, made by putting other elements into a structure from the Materials Project or the Crystallography Open Database and relaxing it with the learned potential PET-OMat"}, "values": {"highest_mode_slope_cm-1_per_GPa": 5.1, "highest_mode_gruneisen_parameter": 1.54, "least_gruneisen_parameter_of_modes_from_50_cm-1": -5.7, "modes": [{"frequency_cm-1": -33, "symmetry": "B3u", "allowed_in": "infrared", "gruneisen_parameter": null, "slope_cm-1_per_GPa": null, "kinetic_energy_and_motion": "Ti 72%, O 20%; stretches Ti–O"}, {"frequency_cm-1": 88, "symmetry": "B1g", "allowed_in": "Raman", "gruneisen_parameter": 7.1, "slope_cm-1_per_GPa": 2.6, "kinetic_energy_and_motion": "Ti 100%"}, {"frequency_cm-1": 107, "symmetry": "B1u", "allowed_in": "infrared", "gruneisen_parameter": 10.8, "slope_cm-1_per_GPa": 4.8, "kinetic_energy_and_motion": "Ti 62%, Ru 28%"}, {"frequency_cm-1": 133, "symmetry": "B2u", "allowed_in": "infrared", "gruneisen_parameter": 10.1, "slope_cm-1_per_GPa": 5.6, "kinetic_energy_and_motion": "Ti 57%, O 43%; stretches Ti–O"}, {"frequency_cm-1": 140, "symmetry": "B3g", "allowed_in": "Raman", "gruneisen_parameter": -5.7, "slope_cm-1_per_GPa": -3.3, "kinetic_energy_and_motion": "O 100%"}, {"frequency_cm-1": 143, "symmetry": "B1g", "allowed_in": "Raman", "gruneisen_parameter": -1.9, "slope_cm-1_per_GPa": -1.1, "kinetic_energy_and_motion": "O 100%"}, {"frequency_cm-1": 203, "symmetry": "B3u", "allowed_in": "infrared", "gruneisen_parameter": 3.16, "slope_cm-1_per_GPa": 2.7, "kinetic_energy_and_motion": "Ti 71%, O 29%"}, {"frequency_cm-1": 221, "symmetry": "B1u", "allowed_in": "infrared", "gruneisen_parameter": -0.08, "slope_cm-1_per_GPa": -0.1, "kinetic_energy_and_motion": "O 89%"}, {"frequency_cm-1": 258, "symmetry": "B2g", "allowed_in": "Raman", "gruneisen_parameter": 2.94, "slope_cm-1_per_GPa": 3.1, "kinetic_energy_and_motion": "Ti 98%"}, {"frequency_cm-1": 277, "symmetry": "B2u", "allowed_in": "infrared", "gruneisen_parameter": 1.39, "slope_cm-1_per_GPa": 1.6, "kinetic_energy_and_motion": "Ru 60%, O 25%"}, {"frequency_cm-1": 281, "symmetry": "B3g", "allowed_in": "Raman", "gruneisen_parameter": -0.5, "slope_cm-1_per_GPa": -0.6, "kinetic_energy_and_motion": "O 100%"}, {"frequency_cm-1": 285, "symmetry": "Au", "allowed_in": "neither Raman nor infrared", "gruneisen_parameter": -0.39, "slope_cm-1_per_GPa": -0.5, "kinetic_energy_and_motion": "O 100%"}, {"frequency_cm-1": 286, "symmetry": "B3u", "allowed_in": "infrared", "gruneisen_parameter": 1.65, "slope_cm-1_per_GPa": 1.9, "kinetic_energy_and_motion": "O 49%, Ru 45%"}, {"frequency_cm-1": 294, "symmetry": "B1u", "allowed_in": "infrared", "gruneisen_parameter": 1.48, "slope_cm-1_per_GPa": 1.8, "kinetic_energy_and_motion": "O 59%, Ti 26%, Ru 15%"}, {"frequency_cm-1": 365, "symmetry": "B1u", "allowed_in": "infrared", "gruneisen_parameter": 1.77, "slope_cm-1_per_GPa": 2.7, "kinetic_energy_and_motion": "Ti 57%, O 30%"}, {"frequency_cm-1": 372, "symmetry": "B2u", "allowed_in": "infrared", "gruneisen_parameter": 2.14, "slope_cm-1_per_GPa": 3.3, "kinetic_energy_and_motion": "Ti 60%, O 32%"}, {"frequency_cm-1": 419, "symmetry": "B3g", "allowed_in": "Raman", "gruneisen_parameter": 0.38, "slope_cm-1_per_GPa": 0.7, "kinetic_energy_and_motion": "O 100%"}, {"frequency_cm-1": 426, "symmetry": "B1g", "allowed_in": "Raman", "gruneisen_parameter": 1.49, "slope_cm-1_per_GPa": 2.6, "kinetic_energy_and_motion": "O 100%; stretches Ti–O"}, {"frequency_cm-1": 432, "symmetry": "B2u", "allowed_in": "infrared", "gruneisen_parameter": 2.99, "slope_cm-1_per_GPa": 5.3, "kinetic_energy_and_motion": "O 85%; stretches Ti–O and Ru–O"}, {"frequency_cm-1": 434, "symmetry": "B3u", "allowed_in": "infrared", "gruneisen_parameter": 1.88, "slope_cm-1_per_GPa": 3.4, "kinetic_energy_and_motion": "O 95%; stretches Ti–O"}, {"frequency_cm-1": 455, "symmetry": "Ag", "allowed_in": "Raman", "gruneisen_parameter": 0.9, "slope_cm-1_per_GPa": 1.7, "kinetic_energy_and_motion": "Ti 76%, O 24%; stretches Ti–O"}, {"frequency_cm-1": 462, "symmetry": "B1g", "allowed_in": "Raman", "gruneisen_parameter": 1.44, "slope_cm-1_per_GPa": 2.8, "kinetic_energy_and_motion": "O 100%; stretches Ti–O"}, {"frequency_cm-1": 468, "symmetry": "B3u", "allowed_in": "infrared", "gruneisen_parameter": 1.82, "slope_cm-1_per_GPa": 3.5, "kinetic_energy_and_motion": "O 77%"}, {"frequency_cm-1": 480, "symmetry": "B2g", "allowed_in": "Raman", "gruneisen_parameter": 1.7, "slope_cm-1_per_GPa": 3.4, "kinetic_energy_and_motion": "O 100%; stretches Ti–O"}, {"frequency_cm-1": 482, "symmetry": "B1u", "allowed_in": "infrared", "gruneisen_parameter": 1.07, "slope_cm-1_per_GPa": 2.1, "kinetic_energy_and_motion": "O 98%"}, {"frequency_cm-1": 484, "symmetry": "Ag", "allowed_in": "Raman", "gruneisen_parameter": 1.22, "slope_cm-1_per_GPa": 2.4, "kinetic_energy_and_motion": "O 78%, Ti 22%"}, {"frequency_cm-1": 506, "symmetry": "B2u", "allowed_in": "infrared", "gruneisen_parameter": 1.72, "slope_cm-1_per_GPa": 3.6, "kinetic_energy_and_motion": "O 80%, Ti 15%; stretches Ti–O"}, {"frequency_cm-1": 547, "symmetry": "B1u", "allowed_in": "infrared", "gruneisen_parameter": 1.5, "slope_cm-1_per_GPa": 3.4, "kinetic_energy_and_motion": "O 79%"}, {"frequency_cm-1": 548, "symmetry": "B2g", "allowed_in": "Raman", "gruneisen_parameter": 2.18, "slope_cm-1_per_GPa": 4.9, "kinetic_energy_and_motion": "O 98%; stretches Ru–O and Ti–O"}, {"frequency_cm-1": 591, "symmetry": "Ag", "allowed_in": "Raman", "gruneisen_parameter": 1.91, "slope_cm-1_per_GPa": 4.7, "kinetic_energy_and_motion": "O 100%; stretches Ti–O"}, {"frequency_cm-1": 692, "symmetry": "B3u", "allowed_in": "infrared", "gruneisen_parameter": 1.53, "slope_cm-1_per_GPa": 4.4, "kinetic_energy_and_motion": "O 96%; stretches Ti–O"}, {"frequency_cm-1": 699, "symmetry": "Ag", "allowed_in": "Raman", "gruneisen_parameter": 1.7, "slope_cm-1_per_GPa": 4.9, "kinetic_energy_and_motion": "O 98%; stretches Ti–O and Ru–O"}, {"frequency_cm-1": 794, "symmetry": "Ag", "allowed_in": "Raman", "gruneisen_parameter": 1.54, "slope_cm-1_per_GPa": 5.1, "kinetic_energy_and_motion": "O 100%; stretches Ti–O"}], "bulk_modulus_GPa": 241, "percent_change_of_axes_for_1_percent_of_volume": {"a": 0.23, "b": 0.39, "c": 0.38}}, "ground_state": {"method": "r²SCAN", "program": "dft", "energy_above_hull_meV_per_atom": 46, "magnetic_order": "antiferromagnetic"}, "notes_on_the_results": {"notes": ["In frozen waves, with the same functional and other k-points, the mode nearest to the one at 33i cm⁻¹ lies at 15i, so that frequency is doubtful.", "If it's really a metal, free electrons largely hide the infrared lines.", "The lowest frequency is too near zero to tell whether the crystal would distort, since for such a vibration a real one under 60 cm⁻¹ can't be told from an imaginary one.", "Its harmonic spectrum, by frozen waves, has a mode of 92i cm⁻¹ at q = (0, 1/2, 1/2), so the crystal may distort at 0 K, and all of this is for the undistorted structure. r²SCAN can invent an imaginary mode in a magnetic metal: in our test it gave a stable ferromagnet (hcp Co) a large one, in two programs.", "The remaining notes are on the crystal's structure and ground state.", "The ground state leaves out spin–orbit coupling, which is strong on Ru, and can change or remove the moments, and with them the order and any gap."]}, "run_times": {"this_property": ["r²SCAN relaxation in a fixed cell, 6 runs (24 atoms, 360 k-points, spin-polarised): from 25 s (2 steps) to 40 s (4 steps) on 16 vCPUs (AMD EPYC), summing to 3.3 min.", "r²SCAN finite-difference Γ-point phonons with their ground state, 3 runs (24 atoms, 360 k-points, spin-polarised): 42 to 45 min each on 16 vCPUs (AMD EPYC), summing to 2.2 h.", "Together these used 36 vCPU-hours."]}}